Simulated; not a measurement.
{"formula": "YTi2Pd8", "space_group": "C2/m", "property": "optical response and colour of a metal", "method": {"name": "r²SCAN", "program": "dft", "known_error": "In our tests on 21 metals, its reflectance near 633 nm missed the measured one by 4 percentage points in the median, but by 19 to 28 in copper, TiN and AuAl₂, and in an earlier test by 38 in VN."}, "notes": ["The spectrum is that of independent particles, without local fields or spin–orbit coupling. The free electrons' damping isn't calculated, but taken as 0.1 eV. The transitions between bands are smeared by 0.1 eV, and their lifetimes, which would smooth peaks and dips, are left out.", "A reflectance is a flat surface's at normal incidence, and the colour is that of its mirror reflection in daylight. They and ε are means over polarisations. The film is free-standing and has that mean ε, and the sunlight is AM1.5G. The sphere is far smaller than the wavelength, and a value for a range is a mean over photon energy. The dip is the lowest clear local minimum from 390 to 750 nm, and its place is only rough.", "The lowest plasmon is taken as the first energy at which ε₁ rises through zero with an ε₂ under 2, or under 5 if that zero is sharp. The strongest peak of energy loss can lie far higher. Over 8 eV ε₁ often grazes zero, so the plasmon can be many eV wide, and another zero could have counted. Its energy hasn't been tested against measurement."], "values": {"unscreened_plasma_energy_of_free_electrons_eV": 2.69, "least_unscreened_plasma_energy_over_polarisations_eV": 2.32, "polarisation_of_plasmon_and_onset": "in the direction in which the crystal conducts best", "lowest_plasmon_eV": 9.85, "interband_onset_eV": null, "reflectance_percent": {"450 nm": 52, "550 nm": 53, "633 nm": 54, "650 nm": 54}, "permittivity_at_633_nm": {"ε1": 5.9, "ε2": 24}, "dip_in_reflectance": {"wavelength_nm": 450, "reflectance_percent": 52}, "interband_ε2": {"0.5 eV": 65, "0.75 eV": 43, "1 eV": 34, "1.25 eV": 27, "1.5 eV": 24, "2 eV": 24, "3 eV": 20, "5 eV": 8.2}, "colour_CIELAB": {"L*": 78, "a*": 0, "b*": 1, "C*": 1}, "sunlight_absorbed_by_an_opaque_piece_percent": 44, "daylight_through_a_10_nm_film_percent": 19, "width_of_hyperbolic_range_eV": 0.0, "absorption_of_a_small_sphere_in_water_um2_per_um3": {"400 to 700 nm": 11, "700 to 1350 nm": 4.8}, "mean_interband_ε2_from_800_to_2500_nm": 36}, "structure": {"cell": {"a": 14.25, "b": 3.982, "c": 6.529, "beta": 108.4}, "sites": [["Y", "2a", 0, 0, 0], ["Ti", "4i", 0.2794, 0, 0.3335], ["Pd", "4i", 0.1062, 0, 0.4675], ["Pd", "4i", 0.1833, 0, 0.9166], ["Pd", "4i", 0.3484, 0, 0.7847], ["Pd", "4i", 0.4554, 0, 0.2843]], "relaxed_in": "r²SCAN", "starting_structure": "a calculated one from the Alexandria database"}, "ground_state": {"method": "r²SCAN", "program": "dft", "energy_above_hull_meV_per_atom": 76, "magnetic_order": "none"}, "notes_on_the_results": {"notes": ["The free electrons' plasma energy is 2.69 eV (2.9 at 29° from a, 2.8 along b and 2.3 at 47° from c). The plasmon is given for light polarised in the direction in which the crystal conducts best. That polarisation's ε₁ first rises through zero at 1.22 eV, but with an ε₂ of 21 that is too damped to count as a plasmon. The lowest zero that is sharp, or has little loss, is the plasmon at 9.85 eV.", "For light polarised in the direction in which the crystal conducts best, the ε₂ of the transitions between bands is already over 1 at 0.3 eV, the lowest energy that is looked at, so no onset is given. A clear window, in which it stays under 1 just above the plasmon, is looked for only where the plasmon lies under 5 eV.", "At 633 nm, depending on the polarisation, the reflectance runs from 51 to 56%, a contrast of 5 points.", "The absorption of a small sphere of it in water has no strong, clear peak between 0.5 and 5 eV, but rises to 64 μm² per μm³ by 5 eV. The sphere's plasmon needs ε₁ near −3.5 and a small ε₂.", "From 0.33 eV to 1.22 eV, ε₁ is negative for one polarisation and positive for another, and that is the widest of several such stretches. But to count as hyperbolic it has to be larger in size than ε₂ in both, and no such range is 0.05 eV wide. Within that stretch it comes nearest at 0.68 eV, where ε is −24 + 48i at 27° from a and 25 + 50i at 46° from c."]}, "run_times": {"this_property": ["r²SCAN single point with independent-particle optics (11 atoms, 384 k-points, 199 bands, k·p interpolation between the k-points): 2.5 min on 16 vCPUs (Intel Xeon)."]}}